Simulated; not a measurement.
{"step": "Al(CH3)2Cl* → Al(CH3)2* + Cl*", "covered_by": "CH3*, 8 in the cell, or 7.9 a nm²", "face": "RhAl(110)", "about": "Part of a network of reactions for the thermal atomic layer deposition of RhAl on itself. The slab was cut from the crystal at rev-vdW-DF2's lattice (a = 2.990 Å), and is 6.4 Å thick, with its lowest 50% of atoms held and Al and Rh outermost. In rev-vdW-DF2 it had the lowest surface energy of 8 endings of 5 low-index faces that aren't polar, each in its smallest cell, at chemical potentials midway between those of the film's equilibria with its two neighbouring solids. In rev-vdW-DF2's tests of this slab with Cl, CO and an adatom, a finer k-mesh than the energies' moved an energy of adsorption by up to 0.04 eV (2.3%), a wider cell (where the site was the same) by 0.009 eV (0.5%), and more held layers by 0.06 eV (3.7%), where the percentages are of those energies' mean size.", "method": "Plane-wave PAW DFT in our DFT code. rev-vdW-DF2 made the structures and vibrations, from starts that learned potentials proposed, and r²SCAN+rVV10, optB88-vdW and RPBE are single points on those structures. optB88-vdW is close kin to rev-vdW-DF2, so their agreement shows little. RPBE has no dispersion, so it binds large fragments too weakly, to the slab and to each other. A star marks what is adsorbed. Energies are electronic, with no zero-point energy unless they say so. PET-MAD ran with D3 dispersion. The slab is Al32Rh32, with its lowest 32 atoms held, in a cell of 1.01 nm² by 25 Å, with a dipole correction. Its k-mesh is 2×2 shifted for structures and 3×3 for energies, which are extrapolated from a Gaussian smearing of 0.2 eV. Each energy had a search for lower electronic states. rev-vdW-DF2's also tested for a magnet, and the other methods have spin only where it found one. In a bond or a structure the slab's atoms are marked (s) and the layer's (l), and z is from the slab's highest atom under the layer alone. Atoms count as bonded within 1.22 times the sum of their covalent radii plus 0.1 Å, and hollows of different stacking aren't told apart. Wavenumbers are with the slab held still, so by the reduced mass the stretch of a bond to one of its atoms is too low, by up to about half where that atom is much the lighter. The layer is held still too, so the stretch of a heavy atom's bond to one of its light atoms can be several times too low. The layer's copies are spectators, and whatever the equation names is added to them. Every structure has that same count, which stay whole on the slab but are arranged anew, and its energy is taken against the layer alone, as its own search arranged it, which needn't be the lowest way. What is added can squeeze the spectators into the rest of a small cell, which can cost more than on a wide face at this coverage. Only a metal atom that is added, bare or in a complex, may bond to spectators, and not if one of its ligands is their like. Any other bond to one counts as another species, and so as another step. Whether such a layer would form, or last at a process's temperature, isn't tested here. Each reactant and product is at its lowest found, in a cell of its own with the whole layer. But Al(CH3)2Cl* was sought by landing the free molecule, so a lower form may lie behind a barrier. A path may pass through such a form, and the values still count from the given one.", "the_layer_alone_in_rev-vdW-DF2": {"copies_by_their_bonds": {"C to 1 Rh": 8}}, "search": "The learned potential PET-MAD began 18 scans and 40 guesses with the bonds half made, tried tops in 80 further arrangements of the spectators, and refined the lowest. DFT tried 3 of its lowest paths, and a lower one may exist. Moves between sites, of the spectators too, are taken to be faster than the step.", "known_errors": ["Against 15 barriers of small molecules on Ru, Rh, Ir and NiAl, derived from measurements (three are those of functionals that match molecular beams, one of them RPBE), the mean absolute error was 0.41 eV (46% of the mean size) in rev-vdW-DF2, 0.50 (55%) in r²SCAN+rVV10, 0.35 (39%) in optB88-vdW and 0.16 (18%) in RPBE. On average rev-vdW-DF2 put the 7 from the gas 0.56 eV (77%) too low, the 5 splittings on the surface 0.29 eV (31%) too low and the 3 recombinations 0.28 eV (22%) too high. In rev-vdW-DF2, 29 differences between them of over 0.2 eV (0.87 on average) were 58% off, and 86% had the right sign. So rev-vdW-DF2 missed our pass mark (0.2 eV and 25%, with differences under 50% off and 85% right in sign). RPBE met it. Trends between faces are barely tested. No measured case had a halogen, a precursor or a large ligand, or was on Mo or a silicide.", "In all 26 whole reactions that were checked against tabulated enthalpies (of metal halides, carbonyls and RuO₄), all four methods put the way from the gaseous precursor to the film too far uphill, by a mean 1.6 to 1.9 eV a molecule (47% to 57% of the mean size). Their spread doesn't show this error, and how it's shared among the steps is unknown.", "That check is of clean faces. Among spectators only two values were checked, water's binding among O on Ru and CO's barrier to burning among O on Rh (with 0.44 of a layer, against the measured 0.5), and the mean absolute error was 0.18 eV (20% of the mean size) in rev-vdW-DF2, 0.33 (37%) in r²SCAN+rVV10, 0.18 (21%) in optB88-vdW and 0.27 (30%) in RPBE. These are too few for a pass.", "A lower arrangement may exist. A fragment that is no step's reactant has seldom had such a start.", "Of 161 random states and tops on covered faces, a search twice as long from another seed found one lower by over 0.1 eV for 29 (18%), by 1.12 eV at most, and only a higher one for 25. It found one for 1 of the 2 that had none.", "In 14 random cases with no spin in the narrower cells, VASP's r²SCAN+rVV10 gave the saddles' heights over their two ends within 0.008 eV of this program's on average (1.0% of their mean size), and 0.04 eV at worst."], "outcome": "The top is a saddle that was converged on DFT's forces, with a negative curvature along its mode. DFT relaxations from its two sides gave the structures before and after it. Those could stop at 0.05 eV/Å, so either may be a shelf and no true minimum.", "top_above_the_reactants_eV": {"covered": {"rev-vdW-DF2": 2.4, "r²SCAN+rVV10": 2.23, "optB88-vdW": 2.31, "RPBE": 3.59, "range": "1.36 eV, 52% of their mean size (0.17 eV without RPBE)"}, "clean": {"rev-vdW-DF2": 0.09, "r²SCAN+rVV10": 0.03, "optB88-vdW": 0.12, "RPBE": 0.14}}, "top_above_the_free_molecule_eV": {"covered": {"rev-vdW-DF2": 1.8, "r²SCAN+rVV10": 1.5, "optB88-vdW": 1.6, "RPBE": 3.75, "range": "2.25 eV, 104% of their mean size (0.30 eV without RPBE)", "signs": "agree"}, "clean": {"rev-vdW-DF2": -1.53, "r²SCAN+rVV10": -1.83, "optB88-vdW": -1.45, "RPBE": -0.42}}, "rise_of_the_top_from_the_clean_face_eV": {"rev-vdW-DF2": 3.34, "r²SCAN+rVV10": 3.33, "optB88-vdW": 3.04, "RPBE": 4.17, "range": "1.13 eV, 33% of their mean size (0.30 eV without RPBE)", "signs": "agree"}, "rates": {"about": "By transition-state theory, at kT/h over the highest in free energy of the top and the two sides, with no tunnelling, diffusion or count of equivalent paths. Where two fragments meet, a constant is per site, and is to be multiplied by both coverages. The adsorbate's atoms vibrate harmonically on a rigid slab, with imaginary modes and those under 50 cm⁻¹ raised to that, which understates the entropy of what is loosely bound. They leave out the layer's own vibrations and the entropy of its arrangements. The products apart have no energy here, so no rise to them is counted.", "°C": [200, 300, 400], "forward": {"rev-vdW-DF2_zero_point_change_to_the_top_eV": 0.02, "rev-vdW-DF2_prefactor_over_the_top_at_300_°C_per_s": "3.8e+10", "log10_rate_constant_per_s": {"rev-vdW-DF2": [-15.2, -10.7, -7.6], "r²SCAN+rVV10": [-13.4, -9.2, -6.3], "optB88-vdW": [-14.2, -9.9, -6.9], "RPBE": [-27.9, -21.2, -16.5], "range": [14.5, 12.0, 10.2], "range_without_RPBE": [1.8, 1.5, 1.3]}}, "from_the_gas": {"about": "Of an ideal gas that is trapped at every collision, and then either leaves or takes this step, on 15 sites a nm². It assumes a free way to where the path begins, which may be a ready hole in the layer, so the real chance may be orders of magnitude lower.", "collisions_per_site_and_s_at_10_Pa": [8400.0, 7600.0, 7000.0], "log10_chance_per_collision_if_the_way_in_is_free": {"rev-vdW-DF2": [-26.8, -23.3, -20.8], "r²SCAN+rVV10": [-23.6, -20.6, -18.5], "optB88-vdW": [-24.6, -21.5, -19.2], "RPBE": [-47.6, -40.4, -35.3], "range": [24.0, 19.8, 16.8], "range_without_RPBE": [3.2, 2.7, 2.3]}}}, "in_rev-vdW-DF2": {"apart": {"Al(CH3)2Cl*": "it lies clear of the slab", "Al(CH3)2*": "Al to 1 Rh"}, "along_the_path": {"before": {"eV_against_the_top_on_the_structures_mesh": -0.36, "parting_Al1–Cl10_Å": 2.29, "bonded": "Al to 1 Rh; Cl to 1 Al"}, "top": {"eV_against_the_top_on_the_structures_mesh": 0.0, "parting_Al1–Cl10_Å": 2.84, "bonded": "Al to 1 Al and 1 Rh; Cl to 1 Al"}, "after": {"eV_against_the_top_on_the_structures_mesh": -0.04, "parting_Al1–Cl10_Å": 3.3, "bonded": "Al to 1 Al and 1 Rh; Cl to 1 Al and 2 Rh"}}, "at_the_top": {"bonds_to_the_slab_Å": {"Al1–Rh(s)": [2.6], "Al1–Al(s)": [3.08], "Cl10–Al(s)": [2.3]}, "own_bonds_Å": {"Al1–C2": 2.01, "Al1–C6": 2.02, "Al1–Cl10": 2.84}, "bader_charge_e": -0.15, "bader_charges_e": {"Al1": 1.99, "C2": -0.69, "C6": -0.65, "Cl10": -0.73}, "work_function_eV": {"the_layer_alone": 4.65, "with_it": 4.94}, "wavenumbers_cm-1": "15 96 109 138 167 171 180 194 221 249 270 326 526 555 597 643 657 745 1169 1189 1390 1395 1410 1421 2905 2919 2973 2983 3058 3082", "to_the_nearest_spectators_Å": ["H5–H(l) 1.88", "H9–H(l) 2.40", "Al1–H(l) 2.69"], "structure_Å": "Al1 0.00 0.00 2.45; C2 -1.49 -0.45 3.73; H3 -1.01 -1.05 4.52; H4 -1.75 0.52 4.20; H5 -2.42 -0.94 3.47; C6 1.29 0.44 3.94; H7 1.30 -0.49 4.53; H8 0.78 1.21 4.55; H9 2.33 0.76 3.82; Cl10 1.74 -2.20 2.00; Al(s) 0.78 -1.67 -0.01; Rh(s) -0.06 0.68 -0.05; H(l) -2.37 -2.07 1.97; H(l) 3.72 2.59 3.12; H(l) 1.67 2.11 2.41"}}, "notes": ["Al(CH3)2Cl* is bound differently on the clean face (Al to 2 Al and 2 Rh; C to 1 Rh; Cl to 1 Al), so the two faces' values are of unlike states.", "In RPBE the reactant lies above the free molecule at this structure, so barriers and rates from that state mean little there."], "doubts": ["Some of these results are doubtful; see the notes after them."], "notes_on_the_results": {"doubts": ["On a rigid slab the saddle has no imaginary mode, so its lowest one is left out of the rates."]}, "run_times": ["a search for a fragment's layers with the learned potential PET-MAD (120 atoms): 3,419 s on 16 vCPUs (AMD EPYC).", "anneals by molecular dynamics, and relaxations with a learned potential, and not DFT (96 atoms): 130 s on one shared H100.", "relaxations with a learned potential, and not DFT (96 atoms): 2 s on one shared H100.", "rev-vdW-DF2 relaxation of a slab in our DFT code, 5 runs (96 atoms): 85 to 109 s each on 16 vCPUs (AMD EPYC).", "rev-vdW-DF2 single point on a slab in our DFT code, with a search for lower electronic states, 4 runs (96 to 106 atoms): 20 to 415 s each on 16 vCPUs (AMD EPYC, Intel Xeon).", "a search for a fragment's poses with the learned potential PET-MAD (74 atoms): 613 s on 16 vCPUs (AMD EPYC).", "a search for a step's saddles with the learned potential PET-MAD, 2 runs (74 to 106 atoms): 274 to 2,304 s each on 16 vCPUs (AMD EPYC, Intel Xeon).", "a search for a fragment's poses among spectators with the learned potential PET-MAD (106 atoms): 646 s on 16 vCPUs (AMD EPYC).", "rev-vdW-DF2 search for a saddle and its ends in our DFT code, with the learned potential PET-MAD choosing the steps (106 atoms): 1,409 s on 16 vCPUs (AMD EPYC).", "r²SCAN+rVV10 single point on a slab in our DFT code, with a search for lower electronic states, 2 runs (96 to 106 atoms): 148 to 149 s each on 16 vCPUs (Intel Xeon).", "optB88-vdW single point on a slab in our DFT code, with a search for lower electronic states, 2 runs (96 to 106 atoms): 55 to 78 s each on 16 vCPUs (Intel Xeon).", "RPBE single point on a slab in our DFT code, with a search for lower electronic states, 2 runs (96 to 106 atoms): 32 to 44 s each on 16 vCPUs (AMD EPYC, Intel Xeon).", "rev-vdW-DF2 force constants of an adsorbate by finite differences in our DFT code, 2 runs (106 atoms): 489 to 529 s each on 16 vCPUs (Intel Xeon)."]}